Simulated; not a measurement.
{"formula": "Tl2Ca3I8", "space_group": "C2/m", "property": "orbital make-up of the electronic states", "method": {"name": "r²SCAN+rVV10, with Löwdin's projections of the states", "program": "our DFT code", "known_error": "In our tests on 61 crystals, our DFT code and VASP agreed within 0.05 eV on a centre and 1 point on a share nine times in ten, but another choice of orbitals often changes a share by 10 to 60% of itself, and typically moves a centre by 0.1 eV, or by 0.3 for an early metal's d and 0.7 for a metal's p."}, "notes": ["Our DFT code projects the states on free atoms' orbitals, made orthogonal by Löwdin's method, and our own script averages over energy, so counts and shares are approximate.", "A shell's centre is the mean energy of the middle 80% of its filled states, over all its element's atoms, and its marks are the means around their 10% and 90% points. Its count includes its share of the bonds, so a formally empty shell has one too.", "Energies are from the valence-band top, and states are counted down to −17 eV. A shell may have gaps between its marks, so its centre is a mean and needn't be a level. Weight in a distant band can pull a mark far out, and the centre too.", "The shares of the highest filled and the lowest empty state are means over any states that are degenerate with them. Those within 0.3 eV can differ, since a flatter band nearby can outweigh that state.", "The rest of the states lies in shells that aren't named, such as most elements' outer s, or in no orbital, as between the atoms. Most metals' empty p shells aren't projected on, so their neighbours' counts and shares take in part of that weight.", "The empty d shell of Ca is projected on for the shares, and not for the counts.", "The d shell of Ca is wide enough to take in part of the neighbours' states, so its weight in the filled states can be too high.", "These states are calculated without spin–orbit coupling, which would split I 5p and Tl 6p.", "The remaining notes are on the crystal's structure and ground state.", "Without spin–orbit coupling, the gap in r²SCAN+rVV10 of a halide of Tl or Pb is typically about 10% too narrow.", "With spin–orbit coupling a gap in r²SCAN+rVV10 is usually too narrow, so it needn't be nearer the real one than the gap without."], "values": {"filled_shells": {"Tl 6s": {"electrons_per_atom": 2.0, "centre_eV": -3.77, "lower_mark_eV": -4.6, "upper_mark_eV": -0.3}, "Tl 6p": {"electrons_per_atom": 0.9, "centre_eV": null, "lower_mark_eV": null, "upper_mark_eV": -1.0}, "I 5p": {"electrons_per_atom": 5.6, "centre_eV": -1.35, "lower_mark_eV": -2.4, "upper_mark_eV": -0.4}}, "shares_within_0.3_eV_of_the_valence_band_top_percent": {"I 5p": 81, "Tl 6s": 15, "Ca 3d": 3, "the rest": 1}, "shares_within_0.3_eV_of_the_conduction_band_bottom_percent": {"Tl 6p": 48, "Ca 3d": 35, "I 5p": 4, "the rest": 13}, "shares_of_the_highest_filled_state_percent": {"I 5p": 81, "Tl 6s": 16, "Ca 3d": 2, "the rest": 1}, "shares_of_the_lowest_empty_state_percent": {"Tl 6p": 63, "Ca 3d": 17, "I 5p": 1, "the rest": 18}}, "structure": {"cell": {"a": 16.943, "b": 8.984, "c": 7.851, "beta": 107.62}, "sites": [["Tl", "4i", 0.2583, 0, 0.8357], ["Ca", "2a", 0, 0, 0], ["Ca", "4h", 0, 0.2586, 0.5], ["I", "4i", 0.1083, 0, 0.4037], ["I", "4i", 0.3822, 0, 0.56], ["I", "8j", 0.1082, 0.2433, 0.9009]], "relaxed_in": "r²SCAN+rVV10", "starting_structure": "a calculated one from the Alexandria database"}, "ground_state": {"method": "r²SCAN+rVV10", "program": "our DFT code", "energy_above_hull_meV_per_atom": 42, "magnetic_order": "none"}, "notes_on_the_results": {"notes": ["Part of Tl 6p lies far down, among the s bands, which pull its lower mark down to −11.5 eV, and can pull its centre too, which comes out at −3.39 eV, so neither is given as a value."]}, "run_times": {"this_property": ["Our DFT code, r²SCAN+rVV10 single point with density of states, 2 runs (13 atoms, 4×4×4 k-mesh, 392-point k-mesh for the density of states): 69 to 88 s each on 16 vCPUs (Intel Xeon).", "Of these, the runs added for the analysis of the shells (methods run: r²SCAN+rVV10) used 23 vCPU-minutes.", "Of these, the runs added for the analysis of the band edges (methods run: r²SCAN+rVV10) used 18 vCPU-minutes.", "A calculation may also rest on runs that weren't added for it."]}}